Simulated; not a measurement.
{"formula": "Li3NiCoMnO6", "space_group": "C2", "property": "altermagnetism and spin splitting", "method": {"name": "r²SCAN+U (U = 2.4 eV on Ni, 2.3 eV on Co and 1.7 eV on Mn)", "program": "dft", "known_error": "Its classing of a given order agreed with a second analysis for all 137 antiferromagnets in our tests, so it is as sure as the calculated order and structure."}, "notes": ["These values belong to the calculated collinear order, which may well not be the real one, and another order would have others.", "The remaining notes are on the crystal's structure and ground state.", "In our tests on oxides, the gap in r²SCAN with a U missed measured ones by 0.5 eV on average, and was about as often too wide as too narrow.", "r²SCAN+U can choose the wrong magnetic order, or give one to a crystal that really has none."], "structure": {"cell": {"a": 4.962, "b": 8.574, "c": 5.014, "beta": 109.4}, "sites": [["Li", "2a", 0, 0, 0], ["Li", "2a", 0, 0.3328, 0], ["Li", "2a", 0, 0.6704, 0], ["Ni", "2b", 0, 0.1669, 0.5], ["Co", "2b", 0, 0.8336, 0.5], ["Mn", "2b", 0, 0.5, 0.5], ["O", "4c", 0.2223, 0.6654, 0.7264], ["O", "4c", 0.247, 0.4911, 0.2774], ["O", "4c", 0.2498, 0.3442, 0.7246]], "relaxed_in": "r²SCAN+U (U = 2.4 eV on Ni, 2.3 eV on Co and 1.7 eV on Mn)", "starting_structure": "a calculated one from the Materials Project"}, "values": {"is_altermagnet": false, "largest_spin_moment_within_a_sphere_μB": 2.66}, "ground_state": {"method": "r²SCAN+U", "program": "dft", "energy_above_hull_meV_per_atom": 12, "magnetic_order": "antiferromagnetic"}, "notes_on_the_results": {"notes": ["In the calculated order, spins are opposed in 2/3 of the Mn–Ni pairs at 2.86 Å. The real crystal's pattern can be another.", "It isn't an altermagnet, since a translation takes one spin's atoms to the other's, which makes the two spins' bands the same at every k-point. None of the orders that were searched is one."]}}